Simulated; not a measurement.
{"guest": "In", "face": "Ni(111)", "about": "In in place of Ni, from the face inwards. That bears on whether it gathers at the face of a growing film of Ni, or is buried in it.", "method": "Plane-wave PAW DFT in VASP 6.6.1, with its usual datasets at 450 eV. rev-vdW-DF2 made the structures, from the proposals of the learned potential PET-MAD. RPBE, BEEF-vdW and r²SCAN+rVV10 are single points on those, with all lengths scaled to each one's own lattice. The face is an ideal one, in a small cell with no other defect, and energies are electronic unless they say otherwise. The slab is Ni54, 10.1 Å thick with its lowest 18 atoms held, in a cell of 0.48 nm² by 23.6 Å. Its k-mesh is 3×3 for structures and 5×5 for energies, which are extrapolated from a Gaussian smearing of 0.2 eV, and have a dipole correction. The slab is a ferromagnet in every run, and rev-vdW-DF2's nonlocal term has its form for spin. Against rev-vdW-DF2's, lengths are +1.8% in RPBE, +1.2% in BEEF-vdW, -0.6% in r²SCAN+rVV10. The guest is counted from InH3 less 3/2 H2, in the gas, and the atom that it replaces from ferromagnetic solid Ni.", "search": "One Ni atom was replaced in each of 3 of its planes. At each site, PET-MAD relaxed 32 starts up to 1.5 Å off the site, and DFT the lowest one or two that stayed within 2.4 Å of it and left the other atoms on theirs. Any structure in which whole planes of the film had slid was set aside, even if lower, since these values are for the unfaulted film. The guest may be lower between the atoms, on top of the face, or where a neighbour has filled the site, none of which is sought here, and nor is any barrier.", "known_errors": ["Our check against measurements, mostly quoted ones, had only lone atoms in pure metals, with no halogen and only two on a lattice site. It added the interstitials' zero-point energies. For the deepest H's energy against the enthalpy of solution in the bulk, in 14 cases (H), rev-vdW-DF2 was off by a mean 0.11 eV (24% of their mean size), and by 21% in the changes between them, which met our mark. The first figure is 42% in RPBE, 52% in BEEF-vdW and 23% in r²SCAN+rVV10. For the face's state against the deepest, beside the enthalpy of segregation, in 15 cases (C, S, Si and H), rev-vdW-DF2 was off by a mean 0.29 eV (23% of their mean size), and by 56% in the changes between them, which missed our mark. The first figure is 25% in RPBE, 25% in BEEF-vdW and 30% in r²SCAN+rVV10. Those on a lattice site were off by 0.70 eV (50%) and 0.75 eV (79%), against measurements that we had marked beforehand as weak.", "In random samples, the differences between a case's states and tops moved by a mean 0.01 eV (1% of their mean size) and at most 0.10 eV, in 174 cases, with two more k-points each way in rev-vdW-DF2. Lone atoms' formation energies then moved by a mean 0.01 eV (1% of their mean size) and at most 0.14 eV, in 171 cases. The Bader charges' grid wasn't tested.", "Our DFT code, a second code with its own datasets, differed on the energies between states and tops by a mean 0.02 eV (1% of their mean size) and at most 0.14 eV, in 122 cases, and in r²SCAN+rVV10 by a mean 0.02 eV (1% of their mean size) and at most 0.15 eV, in 122 cases. It didn't repeat the formation energies.", "On lattice sites, a larger slab moved those differences in rev-vdW-DF2 by a mean 0.11 eV (13% of their mean size) and at most 0.53 eV, in 18 cases, and the formation energies by a mean 0.09 eV (5% of their mean size) and at most 0.59 eV, in 20 cases.", "Between the atoms, a larger slab moved those differences in rev-vdW-DF2 by a mean 0.08 eV (4% of their mean size) and at most 0.37 eV, in 9 cases, and the formation energies by a mean 0.05 eV (4% of their mean size) and at most 0.20 eV, in 9 cases.", "With three times the starts, on the same potential, 1 of 119 states and 1 of 15 tops were new or over 0.05 eV lower."], "sites": [{"site_under_the_outermost_atoms_Å": 0.0, "the_guest_lies": "in the site", "formation_energy_eV": {"rev-vdW-DF2": -3.35, "RPBE": -2.76, "BEEF-vdW": -3.1, "r²SCAN+rVV10": -3.21, "range": "0.59 eV, 19% of their mean size", "signs": "agree"}, "energy_over_that_at_4.0_Å_eV": {"rev-vdW-DF2": -1.63, "RPBE": -1.48, "BEEF-vdW": -1.48, "r²SCAN+rVV10": -1.63, "range": "0.15 eV, 10% of their mean size", "signs": "agree"}, "in_rev-vdW-DF2": {"move_off_the_site_Å": 0.7, "height_over_the_clean_face's_outermost_atoms_Å": 0.7, "nearest_neighbours_Å": {"Ni": [2.6, 2.6, 2.6, 2.6, 2.6, 2.6, 3.02, 3.03, 3.03]}, "bader_charge_e": 0.41, "largest_move_of_a_film_atom_Å": 0.04, "change_of_the_cell's_moment_μB": -1.8, "it_and_its_neighbours_Å": "In 0.00 0.00 0.70; Ni 1.25 -2.17 -0.01; Ni 2.51 0.00 -0.01; Ni -1.26 -2.17 -0.01; Ni 1.25 2.17 -0.01; Ni -2.51 0.00 -0.01; Ni -1.25 2.17 -0.01; Ni 1.23 0.71 -1.98; Ni -1.23 0.71 -1.98; Ni 0.00 -1.42 -1.98"}}, {"site_under_the_outermost_atoms_Å": 2.0, "the_guest_lies": "in the site", "formation_energy_eV": {"rev-vdW-DF2": -1.77, "RPBE": -1.32, "BEEF-vdW": -1.67, "r²SCAN+rVV10": -1.59, "range": "0.45 eV, 28% of their mean size", "signs": "agree"}, "energy_over_that_at_4.0_Å_eV": {"rev-vdW-DF2": -0.05, "RPBE": -0.04, "BEEF-vdW": -0.05, "r²SCAN+rVV10": -0.02, "range": "0.03 eV, of values near zero", "signs": "too near zero to tell"}, "in_rev-vdW-DF2": {"move_off_the_site_Å": 0.08, "height_over_the_clean_face's_outermost_atoms_Å": -1.91, "nearest_neighbours_Å": {"Ni": [2.52, 2.52, 2.52, 2.52, 2.52, 2.52, 2.56, 2.56, 2.56, 2.59, 2.59, 2.59]}, "bader_charge_e": 0.54, "largest_move_of_a_film_atom_Å": 0.19, "change_of_the_cell's_moment_μB": -2.5, "it_and_its_neighbours_Å": "In 0.00 0.00 -1.91; Ni -1.26 -2.18 -1.95; Ni 1.26 -2.18 -1.95; Ni 2.52 0.00 -1.95; Ni 1.26 2.19 -1.95; Ni -2.52 0.00 -1.95; Ni -1.26 2.18 -1.95; Ni -1.28 -0.74 0.19; Ni 0.00 1.47 0.19; Ni 1.28 -0.74 0.19; Ni 0.00 -1.46 -4.05; Ni 1.26 0.73 -4.05; Ni -1.26 0.73 -4.05"}}, {"site_under_the_outermost_atoms_Å": 4.0, "the_guest_lies": "in the site", "formation_energy_eV": {"rev-vdW-DF2": -1.72, "RPBE": -1.28, "BEEF-vdW": -1.62, "r²SCAN+rVV10": -1.57, "range": "0.44 eV, 28% of their mean size", "signs": "agree"}, "in_rev-vdW-DF2": {"move_off_the_site_Å": 0.06, "height_over_the_clean_face's_outermost_atoms_Å": -3.95, "nearest_neighbours_Å": {"Ni": [2.52, 2.52, 2.53, 2.53, 2.53, 2.53, 2.57, 2.57, 2.57, 2.57, 2.57, 2.57]}, "bader_charge_e": 0.5, "largest_move_of_a_film_atom_Å": 0.16, "change_of_the_cell's_moment_μB": -2.3, "it_and_its_neighbours_Å": "In 0.00 0.00 -3.95; Ni -1.26 -2.19 -3.96; Ni 1.26 2.19 -3.96; Ni -2.52 0.00 -3.96; Ni -1.26 2.19 -3.96; Ni 1.26 -2.19 -3.96; Ni 2.53 0.00 -3.96; Ni 1.27 -0.73 -1.84; Ni -1.27 -0.73 -1.84; Ni 0.00 1.47 -1.84; Ni -1.27 0.73 -6.06; Ni 0.00 -1.46 -6.06; Ni 1.27 0.73 -6.06"}}], "run_times": ["rev-vdW-DF2 single points on a crystal at several volumes in VASP (1 atoms): 356 s on 16 vCPUs (AMD EPYC).", "RPBE single points on a crystal at several volumes in VASP (1 atoms): 41 s on 16 vCPUs (AMD EPYC).", "BEEF-vdW single points on a crystal at several volumes in VASP (1 atoms): 380 s on 16 vCPUs (AMD EPYC).", "r²SCAN+rVV10 single points on a crystal at several volumes in VASP (1 atoms): 106 s on 16 vCPUs (AMD EPYC).", "a search with the learned potential PET-MAD, 4 runs (54 atoms): 42 to 63 s each on 16 vCPUs (AMD EPYC).", "rev-vdW-DF2 relaxation of a slab in VASP, with the learned potential PET-MAD choosing the steps, 5 runs (54 atoms): 1,808 to 2,416 s each on 16 vCPUs (AMD EPYC).", "rev-vdW-DF2 single point on a slab in VASP, with Bader's charges by critic2, 4 runs (54 atoms): 2,449 to 6,883 s each on 16 vCPUs (AMD EPYC, Intel Xeon).", "RPBE, BEEF-vdW and r²SCAN+rVV10 single points on a slab in VASP, 4 runs (54 atoms): 6,519 to 14,821 s each on 16 vCPUs (AMD EPYC, Intel Xeon).", "rev-vdW-DF2 relaxation of a molecule, and its single points in four functionals, in VASP, 2 runs (2 to 4 atoms): 132 to 344 s each on 16 vCPUs (AMD EPYC)."]}